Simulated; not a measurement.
{"formula": "Ag2MnF6", "space_group": "P-3", "property": "dielectric response", "method": {"name": "r²SCAN+U (U = 1.7 eV on Mn) finite displacements for the vibrations and the Born charges, by forces and Berry phases, and HSE06 perturbation theory for the electronic permittivity, at 0 K, in its magnetic order and averaged over that order's domains", "program": "dft", "known_error": "In our tests of this method on magnetic insulators in which HSE06 gave a value, most of them with a U, the electronic permittivity was typically 5% from the measured one (12 crystals, whose mean errors reached 10%), and the static one typically 7% (15, many measured at room temperature, whose mean errors reached 21%)."}, "notes": ["Perturbation theory here doesn't take r²SCAN with spin, so the electronic permittivity is HSE06's, on the same structure.", "The indices and the reflectance, at normal incidence, hold well below the gap and above the vibrations, and the polarisability is by Clausius and Mossotti's relation. A single permittivity is a mean over directions, and the single index and the reflectance follow from the mean electronic permittivity. The principal indices are listed lowest first, and the birefringence is their spread.", "Tensors have x along a and y in the plane of a and b, and a Born tensor is that of the atom at its site's listed position, with a row for each direction of the field.", "The listed frequencies are harmonic, at Γ and transverse, with each degenerate set given once. Stability away from Γ wasn't calculated.", "The remaining notes are on the crystal's structure and ground state.", "In our tests on five chlorides and bromides, the gap in r²SCAN with a U was up to 1.5 eV too narrow. We have tested no fluoride, whose gap may be several eV too narrow.", "r²SCAN+U can choose the wrong magnetic order, or give one to a crystal that really has none."], "values": {"static_permittivity": 6.94, "electronic_permittivity": 3.32, "ionic_permittivity": 3.62, "refractive_index": 1.82, "principal_refractive_indices": [1.817, 1.817, 1.834], "birefringence": 0.017, "reflectance_below_the_gap": 0.085, "electronic_polarisability_Å3_per_formula_unit": 12.2, "static_permittivity_tensor": [[6.73, 0, 0], [0, 6.73, 0], [0, 0, 7.37]], "electronic_permittivity_tensor": [[3.3, 0, 0], [0, 3.3, 0], [0, 0, 3.36]], "born_charges_e": [{"site": "Ag", "mean": 1.34, "tensor": [[1.39, 0.04, 0], [-0.04, 1.39, 0], [0, 0, 1.23]]}, {"site": "Mn", "mean": 3.9, "tensor": [[3.82, -0.16, 0], [0.16, 3.82, 0], [0, 0, 4.06]]}, {"site": "F", "mean": -1.1, "tensor": [[-0.79, 0.35, -0.28], [0.32, -1.42, 0.64], [-0.38, 0.75, -1.09]]}], "infrared_active_frequencies_cm-1": [108, 125, 227, 261, 294, 321, 568, 573], "permittivity_that_each_adds": [0.94, 1.58, 0.03, 0.03, 0.01, 0.06, 0.62, 0.35], "other_optical_frequencies_cm-1": [45, 56, 121, 156, 285, 290, 470, 535], "highest_polar_longitudinal_frequency_cm-1": 659}, "structure": {"cell": {"a": 5.402, "c": 4.648}, "sites": [["Ag", "2d", "1/3", "2/3", 0.3966], ["Mn", "1a", 0, 0, 0], ["F", "6g", 0.0691, 0.306, 0.7771]], "relaxed_in": "r²SCAN+U (U = 1.7 eV on Mn)", "starting_structure": "a calculated one, made by putting other elements into a structure from the Materials Project or the Crystallography Open Database and relaxing it with the learned potential PET-OMat"}, "ground_state": {"method": "r²SCAN+U", "program": "dft", "energy_above_hull_meV_per_atom": 0, "magnetic_order": "ferromagnetic", "kind_of_order_is_decided_in_this_method": false}, "notes_on_the_results": {"notes": ["Of the 3.62 that the ions add to the mean permittivity, 1.58 comes from the vibration at 125 cm⁻¹ (kinetic energy 44% F, 41% Ag and 15% Mn), 0.94 from that at 108 cm⁻¹ (45% F, 43% Ag and 12% Mn) and 0.62 from that at 568 cm⁻¹ (53% F and 47% Mn). The polar vibrations' mean frequency, weighted by what each adds and taken over inverse squares, is 139 cm⁻¹.", "The lowest optical vibration's kinetic energy is 90% Ag and 10% F, and the highest one's 56% F and 44% Mn.", "The structure's symmetry forbids piezoelectricity.", "For comparison, the crystal was relaxed again and calculated wholly in PBEsol, with a U of 3.9 eV on Mn. Its volume there is 3.4% larger, and its space group is C2/m. Its gap on the k-mesh is then 0.88 eV. That gives a mean electronic permittivity of 6.97 and a static one of 9.89, with the lowest vibration at 24 cm⁻¹. That relaxation, and any run in PBEsol with phonons or Berry phases, count in this record's times, but not in its values.", "The remaining notes are on the crystal's structure and ground state.", "The crystal's relaxation began in space group C2/m with 9 atoms in the primitive cell, and didn't keep that symmetry, though it ended within 0.03 Å of some that it had lacked."]}, "run_times": {"this_property": ["r²SCAN+U finite-difference Γ-point phonons with their ground state (9 atoms, 150 k-points, spin-polarised): 2.5 min on 16 vCPUs (AMD EPYC).", "r²SCAN+U single point with Berry-phase polarisation, 28 runs (9 atoms, 252 k-points, spin-polarised): 12 to 21 s each on 16 vCPUs (AMD EPYC), summing to 7.7 min.", "HSE06 single point (9 atoms, 48 k-points, spin-polarised): 20 s on 16 vCPUs (AMD EPYC).", "HSE06 DFPT permittivity and Born charges with their ground state (9 atoms, 48 k-points, further k-points of its own for the field's response, spin-polarised): 4.0 min on 16 vCPUs (AMD EPYC).", "PBEsol+U single point (18 atoms, 50 k-points, spin-polarised): 20 s on 4 vCPUs (AMD EPYC).", "PBEsol+U single point, 2 runs (spin-polarised): 9 s (9 atoms, 336 k-points) and 25 s (18 atoms, 192 k-points) on 16 vCPUs (AMD EPYC).", "PBEsol+U relaxation, 3 runs (18 atoms, spin-polarised): from 18 s (50 k-points, 8 steps) to 38 s (72 k-points, 10 steps) on 16 vCPUs (AMD EPYC), summing to 80 s.", "PBEsol+U single point with band energies, 4 runs (9 atoms, 336 k-points, spin-polarised): from 10 s (bands at 15 k-points) to 20 s (bands at 536 k-points) on 16 vCPUs (AMD EPYC), summing to 64 s.", "PBEsol+U DFPT Γ-point phonons, permittivity and Born charges with their ground state (9 atoms, 216 k-points, further k-points of its own for the field's response, spin-polarised): 94 s on 16 vCPUs (AMD EPYC).", "Together these used 5.1 vCPU-hours."]}}